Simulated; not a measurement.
{"formula": "NiAl6", "space_group": "Cmcm", "property": "orbital make-up of the electronic states", "method": {"name": "r²SCAN, with Löwdin's projections of the states", "program": "our DFT code", "known_error": "In our tests on 61 crystals, our DFT code and VASP agreed within 0.05 eV on a centre and 1 point on a share nine times in ten, but another choice of orbitals often changes a share by 10 to 60% of itself, and typically moves a centre by 0.1 eV, or by 0.3 for an early metal's d and 0.7 for a metal's p."}, "notes": ["Our DFT code projects the states on free atoms' orbitals, made orthogonal by Löwdin's method, and our own script averages over energy, so counts and shares are approximate.", "A shell's centre is the mean energy of the middle 80% of its filled states, over all its element's atoms, and its marks are the means around their 10% and 90% points. Its count includes its share of the bonds, so a formally empty shell has one too.", "Energies are from the Fermi level, and states are counted down to −12 eV, or −17 for Al 3p. A shell may have gaps between its marks, so its centre is a mean and needn't be a level. Weight in a distant band can pull a mark far out, and the centre too.", "Densities of states are of both spins, and are converged to about 5%, except beside narrow peaks and in dips. Those at the Fermi level are averaged over about 0.1 eV, so beside a steep edge they take in its tail.", "The rest of the states lies in shells that aren't named, such as most elements' outer s, or in no orbital, as between the atoms. Most metals' empty p shells aren't projected on, so their neighbours' counts and shares take in part of that weight."], "structure": {"cell": {"a": 7.532, "b": 6.295, "c": 8.849}, "sites": [["Ni", "4c", 0, 0.0328, 0.25], ["Al", "8e", 0.1812, 0, 0], ["Al", "8f", 0, 0.3577, 0.1026], ["Al", "8g", 0.1831, 0.7049, 0.25]], "relaxed_in": "r²SCAN", "starting_structure": "a calculated one from the Alexandria database"}, "values": {"filled_shells": {"Ni 3d": {"electrons_per_atom": 8.9, "centre_eV": -3.02, "lower_mark_eV": -4.3, "upper_mark_eV": -1.6}, "Al 3p": {"electrons_per_atom": 2.1, "centre_eV": -4.65, "lower_mark_eV": -9.1, "upper_mark_eV": -1.0}}, "states_at_the_fermi_level_per_eV_per_atom": 0.4, "mean_states_per_eV_per_atom_in_ranges_from_the_fermi_level": {"−1.5 to 0 eV": 0.33, "−0.3 to 0 eV": 0.42, "0 to 0.3 eV": 0.4, "0 to 1.5 eV": 0.4}, "shares_at_the_fermi_level_percent": {"Al 3p": 48, "Ni 3d": 17, "the rest": 35}, "states_at_the_fermi_level_per_eV_per_atom_of_its_element": {"Ni 3d": 0.47, "Al 3p": 0.22}}, "ground_state": {"method": "r²SCAN", "program": "our DFT code", "energy_above_hull_meV_per_atom": 84, "magnetic_order": "none"}, "notes_on_the_results": {"notes": ["Within 1.5 eV of the Fermi level the density of states, per eV and atom and averaged over about 0.1 eV, is highest (0.48) at −0.30 eV. Within 1.5 eV of the Fermi level it is lowest (0.19) at −1.35 eV."]}, "run_times": {"this_property": ["Our DFT code, r²SCAN single point with density of states (14 atoms, 256 k-points, 1,568-point k-mesh for the density of states): 15 s on 16 vCPUs (AMD EPYC)."]}}